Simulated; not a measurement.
{"material": "amorphous Hf₀.₆B₀.₄O₁.₈ on GaN", "family": "amorphous insulators on GaN and silicon carbide", "design": {"channel": "GaN", "host": "Hf", "guest": "B", "share": 0.4, "nitrogen": 0}, "what": "one cell of amorphous Hf₀.₆B₀.₄O₁.₈", "formula": "Hf24B16O72", "method": "Quenched from the melt with the learned potential PET-MAD, which also gave the vibrations, and relaxed with its cell in r²SCAN (our DFT code). The gap with vibrations is from one snapshot, so its difference from the gap at rest is noisy. A gap is at Γ. It passes over one filled level for every 20 anions, and up to as many empty ones that are spread over fewer than ten atoms. The optical permittivity is from r²SCAN in VASP.", "check_against_measurements": {"summary": "Barriers for holes were compared with 18 photoemission values from three groups, mostly of simple oxides on GaN. A change of insulator within one group's values was 0.63 eV off, against 1.03 eV for predicting no change, but among the metal oxides alone it was hardly better than predicting no change. Barriers for electrons failed the same check (1.6 eV off, no better than no change), and oxynitrides, the interface's own dipole and the other properties are unchecked.", "properties": {"barrier for holes": {"bar": "missed, with an error in a change of 0.63 eV, where 0.5 was allowed and predicting no change gives 1.03", "least_change_taken_as_resolved": "0.65 eV"}}, "failed": {"barrier for electrons": "an error in a change of 1.63 eV, against a bar of 0.50 and 1.60 for predicting no change"}}, "known_limit": "Against 12 measured cases on GaN and SiC, ten of this method's conduction edges were within about 0.8 eV, as often high as low. MgO's was about 3 eV too low, and that of an oxide of Al and Ti 1.5 eV too high. So a change in the barrier for electrons between insulators was no better than predicting none.", "caveats": ["By our own rule, a cell is partly crystallised if its cations' strongest Bragg peak is over half a perfect crystal's. Glassy ones have 0.15 to 0.4 of it, and some lie between.", "The hybrid's gaps of these glasses can miss those of real films by about 2 eV either way. Silica's is 9.9 eV against a measured 8.9 (Afanas'ev and Stesmans, 2000), and MgO's barriers on GaN are 2.3 eV for holes and 0.1 for electrons, against a measured 1.2 and 2.8 (Supardan and colleagues, 2019)."], "quench_ps": 14.1, "partly_crystallised": false, "density_g_cm3": 6.574, "optical_permittivity_zz": 3.491, "gap_ev": {"r2scan": 4.728, "hse06": 5.844, "dielectric_dependent_pbe0": 6.966, "dielectric_dependent_pbe0_with_vibrations": 6.807}, "cations": {"B": {"anions_around": 3.062, "median_bond_angstrom": 1.371}, "Hf": {"anions_around": 6.25, "median_bond_angstrom": 2.108}}, "largest_force_left_ev_angstrom": 0.057, "structure_from_learned_potential": {"lattice_angstrom": [[11.269, 0.0, 0.0], [0.0, 11.269, 0.0], [0.0, 0.0, 11.269]], "sites_fractional": [["O", 0.5144, 0.2155, 0.4961], ["O", 0.3016, 0.0847, 0.3697], ["O", 0.5709, 0.8512, 0.0925], ["O", 0.6821, 0.1768, 0.1668], ["Hf", 0.0916, 0.2441, 0.8433], ["Hf", 0.4533, 0.8527, 0.2155], ["B", 0.2515, 0.5089, 0.0898], ["Hf", 0.4525, 0.7449, 0.5439], ["O", 0.9652, 0.9486, 0.32], ["O", 0.7085, 0.2186, 0.7532], ["O", 0.0101, 0.1214, 0.2032], ["Hf", 0.9375, 0.0714, 0.0228], ["O", 0.2572, 0.6156, 0.7535], ["O", 0.2938, 0.8216, 0.8788], ["O", 0.3358, 0.44, 0.1442], ["Hf", 0.2296, 0.391, 0.3158], ["B", 0.5515, 0.6557, 0.8073], ["O", 0.6656, 0.4228, 0.4708], ["O", 0.4901, 0.1116, 0.8315], ["B", 0.0539, 0.59, 0.176], ["O", 0.1868, 0.2532, 0.2035], ["B", 0.7113, 0.221, 0.0579], ["O", 0.9859, 0.3903, 0.8725], ["Hf", 0.8869, 0.7476, 0.3395], ["O", 0.485, 0.7382, 0.8683], ["O", 0.998, 0.5948, 0.8295], ["Hf", 0.702, 0.5849, 0.5676], ["O", 0.8304, 0.953, 0.9268], ["O", 0.5209, 0.3223, 0.6986], ["O", 0.1502, 0.046, 0.5098], ["O", 0.7702, 0.7131, 0.9576], ["O", 0.0227, 0.6725, 0.2565], ["O", 0.458, 0.3857, 0.929], ["B", 0.7576, 0.0929, 0.2163], ["O", 0.2926, 0.0555, 0.8657], ["O", 0.0559, 0.0647, 0.8945], ["O", 0.8362, 0.8348, 0.744], ["O", 0.7706, 0.4689, 0.9355], ["O", 0.9825, 0.5416, 0.0925], ["Hf", 0.188, 0.9369, 0.9847], ["Hf", 0.235, 0.0249, 0.6813], ["Hf", 0.5489, 0.1475, 0.6711], ["O", 0.3115, 0.9164, 0.1308], ["Hf", 0.8982, 0.3995, 0.0427], ["O", 0.7943, 0.0311, 0.7318], ["O", 0.6525, 0.6843, 0.7488], ["O", 0.7248, 0.4771, 0.7147], ["O", 0.4088, 0.1569, 0.0209], ["Hf", 0.2, 0.5461, 0.5767], ["O", 0.0796, 0.809, 0.9432], ["Hf", 0.81, 0.6149, 0.8235], ["B", 0.5192, 0.5692, 0.2116], ["Hf", 0.4771, 0.0487, 0.4352], ["O", 0.4883, 0.0238, 0.2547], ["O", 0.8941, 0.0448, 0.506], ["O", 0.921, 0.3101, 0.4709], ["O", 0.1327, 0.4787, 0.4279], ["Hf", 0.4807, 0.3977, 0.5313], ["B", 0.2069, 0.1243, 0.4362], ["O", 0.7973, 0.1045, 0.3275], ["Hf", 0.0086, 0.1801, 0.5488], ["Hf", 0.7406, 0.839, 0.0678], ["O", 0.14, 0.1758, 0.6849], ["B", 0.8102, 0.1571, 0.7359], ["O", 0.4552, 0.8623, 0.4075], ["O", 0.2485, 0.5405, 0.977], ["O", 0.6198, 0.0145, 0.56], ["Hf", 0.6242, 0.3863, 0.8336], ["O", 0.1838, 0.0976, 0.0804], ["O", 0.139, 0.8889, 0.7095], ["O", 0.3764, 0.4215, 0.3966], ["Hf", 0.333, 0.112, 0.185], ["B", 0.1088, 0.1891, 0.1313], ["O", 0.8213, 0.2116, 0.0073], ["O", 0.3922, 0.0545, 0.601], ["B", 0.3936, 0.7961, 0.8136], ["O", 0.3312, 0.4332, 0.6372], ["O", 0.5121, 0.5414, 0.8072], ["O", 0.1621, 0.2367, 0.4342], ["Hf", 0.3301, 0.4636, 0.8255], ["B", 0.9552, 0.6979, 0.5945], ["Hf", 0.7651, 0.9003, 0.5732], ["B", 0.3966, 0.1111, 0.9066], ["B", 0.0095, 0.9979, 0.22], ["B", 0.8593, 0.0071, 0.3863], ["O", 0.0379, 0.2498, 0.0395], ["O", 0.7814, 0.9055, 0.3944], ["O", 0.4714, 0.6652, 0.2431], ["O", 0.8233, 0.5858, 0.4103], ["B", 0.8264, 0.9348, 0.8067], ["O", 0.7975, 0.0055, 0.1407], ["O", 0.1693, 0.5377, 0.1832], ["Hf", 0.479, 0.3338, 0.0963], ["O", 0.4249, 0.2489, 0.2364], ["O", 0.5721, 0.4758, 0.1795], ["O", 0.2419, 0.3151, 0.8663], ["O", 0.8346, 0.3779, 0.2067], ["B", 0.0271, 0.4793, 0.7965], ["O", 0.031, 0.9355, 0.1182], ["O", 0.0919, 0.4422, 0.7042], ["O", 0.3041, 0.6707, 0.5071], ["O", 0.5214, 0.5773, 0.5547], ["Hf", 0.8163, 0.4083, 0.3766], ["O", 0.9198, 0.7867, 0.5194], ["O", 0.6576, 0.7619, 0.5366], ["Hf", 0.1343, 0.7352, 0.7955], ["O", 0.7779, 0.7499, 0.2084], ["O", 0.9196, 0.2006, 0.7135], ["O", 0.8671, 0.6288, 0.6423], ["O", 0.6322, 0.289, 0.0011], ["O", 0.0708, 0.677, 0.6198], ["O", 0.4029, 0.8258, 0.6952]]}, "structure_after_r2scan": {"lattice_angstrom": [[11.49, 0.141, 0.042], [0.141, 10.98, -0.201], [0.042, -0.201, 11.235]], "sites_fractional": [["O", 0.5078, 0.2207, 0.4923], ["O", 0.2908, 0.0733, 0.377], ["O", 0.5739, 0.8583, 0.0933], ["O", 0.6841, 0.1949, 0.1744], ["Hf", 0.1279, 0.2156, 0.8593], ["Hf", 0.4542, 0.8603, 0.2133], ["B", 0.2533, 0.5321, 0.0588], ["Hf", 0.4414, 0.7461, 0.5444], ["O", 0.9549, 0.9581, 0.3279], ["O", 0.6874, 0.2187, 0.7579], ["O", 0.0018, 0.1311, 0.2098], ["Hf", 0.9347, 0.0703, 0.0299], ["O", 0.274, 0.6078, 0.7335], ["O", 0.3205, 0.8209, 0.9037], ["O", 0.3381, 0.4568, 0.1071], ["Hf", 0.2595, 0.4188, 0.277], ["B", 0.5701, 0.6712, 0.8005], ["O", 0.6618, 0.429, 0.4577], ["O", 0.4769, 0.1133, 0.8357], ["B", 0.0614, 0.6083, 0.1627], ["O", 0.1741, 0.2637, 0.2234], ["B", 0.7164, 0.2342, 0.0645], ["O", 0.015, 0.3657, 0.8597], ["Hf", 0.8844, 0.7501, 0.3405], ["O", 0.5113, 0.775, 0.8371], ["O", 0.0043, 0.5744, 0.8258], ["Hf", 0.7043, 0.5873, 0.5652], ["O", 0.8331, 0.9486, 0.9339], ["O", 0.5088, 0.3454, 0.6992], ["O", 0.1915, 0.9593, 0.5194], ["O", 0.7722, 0.7097, 0.9542], ["O", 0.0235, 0.6837, 0.2523], ["O", 0.4662, 0.3854, 0.9197], ["B", 0.7533, 0.1039, 0.224], ["O", 0.2785, 0.0698, 0.873], ["O", 0.0558, 0.0474, 0.9101], ["O", 0.8466, 0.8296, 0.7458], ["O", 0.7874, 0.4608, 0.9234], ["O", 0.9954, 0.5466, 0.0829], ["Hf", 0.186, 0.9256, 0.9883], ["Hf", 0.2359, 0.9879, 0.6853], ["Hf", 0.5279, 0.1584, 0.6753], ["O", 0.313, 0.9225, 0.1364], ["Hf", 0.9145, 0.4, 0.0339], ["O", 0.7733, 0.024, 0.7471], ["O", 0.6715, 0.6864, 0.7405], ["O", 0.7285, 0.4729, 0.7079], ["O", 0.3994, 0.1603, 0.0278], ["Hf", 0.1953, 0.5461, 0.5618], ["O", 0.1118, 0.7694, 0.9861], ["Hf", 0.8209, 0.6099, 0.8157], ["B", 0.5165, 0.5677, 0.2092], ["Hf", 0.4658, 0.0473, 0.4438], ["O", 0.4808, 0.038, 0.2617], ["O", 0.8777, 0.0539, 0.5181], ["O", 0.9128, 0.3243, 0.4778], ["O", 0.153, 0.474, 0.4051], ["Hf", 0.4817, 0.4058, 0.5092], ["B", 0.1915, 0.0577, 0.4485], ["O", 0.7895, 0.1174, 0.337], ["Hf", 0.9838, 0.1925, 0.5679], ["Hf", 0.7404, 0.8388, 0.0705], ["O", 0.124, 0.1421, 0.6937], ["B", 0.7891, 0.1522, 0.7471], ["O", 0.4575, 0.8604, 0.4077], ["O", 0.245, 0.5552, 0.9443], ["O", 0.6082, 0.0187, 0.5708], ["Hf", 0.6337, 0.3933, 0.8345], ["O", 0.1787, 0.0978, 0.0943], ["O", 0.147, 0.8706, 0.7773], ["O", 0.3975, 0.4613, 0.3715], ["Hf", 0.3194, 0.1183, 0.1993], ["B", 0.1016, 0.1935, 0.1464], ["O", 0.8241, 0.217, 0.0136], ["O", 0.3823, 0.0708, 0.61], ["B", 0.3997, 0.8121, 0.8159], ["O", 0.3269, 0.4232, 0.6044], ["O", 0.5277, 0.5594, 0.8223], ["O", 0.1047, 0.1415, 0.448], ["Hf", 0.3574, 0.4524, 0.7899], ["B", 0.9582, 0.6981, 0.5965], ["Hf", 0.7575, 0.9028, 0.5791], ["B", 0.3857, 0.116, 0.9108], ["B", 0.0007, 0.0048, 0.2287], ["B", 0.85, 0.0161, 0.3952], ["O", 0.0441, 0.2534, 0.0462], ["O", 0.7755, 0.9119, 0.4001], ["O", 0.4691, 0.6703, 0.2336], ["O", 0.8236, 0.5854, 0.4045], ["B", 0.8248, 0.9292, 0.8134], ["O", 0.7917, 0.0111, 0.1476], ["O", 0.1825, 0.5696, 0.1596], ["Hf", 0.4752, 0.3294, 0.0818], ["O", 0.3959, 0.2755, 0.2335], ["O", 0.5687, 0.4701, 0.175], ["O", 0.2616, 0.3159, 0.8396], ["O", 0.8476, 0.3868, 0.1955], ["B", 0.0367, 0.4557, 0.7793], ["O", 0.0229, 0.9359, 0.1269], ["O", 0.0861, 0.4319, 0.6728], ["O", 0.3005, 0.676, 0.4993], ["O", 0.521, 0.5835, 0.5693], ["Hf", 0.8136, 0.4061, 0.3666], ["O", 0.9188, 0.7874, 0.5218], ["O", 0.6568, 0.764, 0.5329], ["Hf", 0.1466, 0.6965, 0.8264], ["O", 0.7777, 0.7488, 0.2087], ["O", 0.894, 0.1955, 0.7286], ["O", 0.8738, 0.6206, 0.6348], ["O", 0.6365, 0.2953, 0.0024], ["O", 0.0724, 0.6809, 0.6255], ["O", 0.377, 0.8426, 0.6965]]}, "run_times": ["r²SCAN and HSE06 on the channel's crystal in our DFT code (4 atoms): 11 s on 16 vCPUs (Intel Xeon).", "melt, quench and vibrations of the glass with PET-MAD, 6 runs (112 atoms): 1,293 to 2,456 s each on 4 vCPUs (AMD EPYC, Intel Xeon).", "r²SCAN relaxation of the glass in our DFT code, 6 runs (112 atoms): 254 to 1,064 s each on 16 vCPUs (AMD EPYC, Intel Xeon).", "levels of the glass in our DFT code, once with HSE06 and twice with dielectric-dependent PBE0, 6 runs (112 atoms): 406 to 943 s each on 16 vCPUs (AMD EPYC, Intel Xeon).", "melt and quench of the insulator on the channel with PET-MAD, 10 runs (289 atoms): 591 to 1,967 s each on 16 vCPUs (AMD EPYC, Intel Xeon).", "r²SCAN relaxation of the stack in our DFT code, 10 runs (379 atoms): 438 to 1,733 s each on 16 vCPUs (Intel Xeon)."]}